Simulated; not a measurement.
{"formula": "ZnP2", "space_group": "Pna2_1", "property": "infrared spectrum", "method": {"name": "r²SCAN, from the harmonic vibrations at Γ and the Born charges", "program": "dft", "known_error": "In our tests of r²SCAN on 200 measured infrared and Raman lines of 41 crystals, half of the frequencies were within 1.6% and nine in ten within 7%, soft ones worst, but no intensity was compared with a measurement."}, "notes": ["By symmetry, the optical modes are 9A2, seen in Raman spectra alone; and 8A1 + 8B1 + 8B2, seen in both Raman and infrared spectra.", "Only a few kinds of bond are examined in naming a mode's motion, so it may also stretch others.", "The lines are at their harmonic, transverse frequencies. Stability away from Γ wasn't calculated. Intensities are areas, averaged over directions and for a mole of the formula as it's written. A relative one has the largest as 100, and is null where symmetry forbids the line. Brackets give the direction of the field that is absorbed. Only the main shares of the kinetic energy are given.", "The remaining notes are on the crystal's structure and ground state.", "The gap in r²SCAN is typically 20 to 30% too narrow, by our tests."], "caution": "Some of these results are doubtful; see the notes after them.", "values": {"infrared_active_lines": 24, "strongest_line_cm-1": 241, "its_intensity_km_per_mol": 52.6, "total_intensity_km_per_mol": 223, "highest_polar_longitudinal_frequency_cm-1": 474, "lines": [{"frequency_cm-1": 88, "symmetry": "A2", "relative_intensity": null, "raman_active": true, "kinetic_energy": "Zn 58%, P 42%"}, {"frequency_cm-1": 89, "symmetry": "B1 (∥ a)", "relative_intensity": 0, "raman_active": true, "kinetic_energy": "Zn 56%, P 44%"}, {"frequency_cm-1": 114, "symmetry": "A1 (∥ c)", "relative_intensity": 0, "raman_active": true, "kinetic_energy": "Zn 84%, P 16%"}, {"frequency_cm-1": 117, "symmetry": "B2 (∥ b)", "relative_intensity": 2, "raman_active": true, "kinetic_energy": "Zn 82%, P 18%"}, {"frequency_cm-1": 120, "symmetry": "A2", "relative_intensity": null, "raman_active": true, "kinetic_energy": "Zn 77%, P 23%"}, {"frequency_cm-1": 127, "symmetry": "B2 (∥ b)", "relative_intensity": 1, "raman_active": true, "kinetic_energy": "Zn 86%"}, {"frequency_cm-1": 129, "symmetry": "B1 (∥ a)", "relative_intensity": 0, "raman_active": true, "kinetic_energy": "Zn 82%, P 18%"}, {"frequency_cm-1": 134, "symmetry": "A1 (∥ c)", "relative_intensity": 0, "raman_active": true, "kinetic_energy": "Zn 85%, P 15%"}, {"frequency_cm-1": 139, "symmetry": "A2", "relative_intensity": null, "raman_active": true, "kinetic_energy": "P 68%, Zn 32%"}, {"frequency_cm-1": 175, "symmetry": "A1 (∥ c)", "relative_intensity": 10, "raman_active": true, "kinetic_energy": "P 69%, Zn 31%"}, {"frequency_cm-1": 184, "symmetry": "A2", "relative_intensity": null, "raman_active": true, "kinetic_energy": "Zn 92%"}, {"frequency_cm-1": 208, "symmetry": "B2 (∥ b)", "relative_intensity": 14, "raman_active": true, "kinetic_energy": "P 92%"}, {"frequency_cm-1": 228, "symmetry": "B1 (∥ a)", "relative_intensity": 2, "raman_active": true, "kinetic_energy": "P 57%, Zn 43%"}, {"frequency_cm-1": 241, "symmetry": "B2 (∥ b)", "relative_intensity": 100, "raman_active": true, "kinetic_energy": "P 55%, Zn 45%"}, {"frequency_cm-1": 247, "symmetry": "B1 (∥ a)", "relative_intensity": 93, "raman_active": true, "kinetic_energy": "Zn 52%, P 48%"}, {"frequency_cm-1": 283, "symmetry": "A1 (∥ c)", "relative_intensity": 67, "raman_active": true, "kinetic_energy": "P 78%, Zn 22%"}, {"frequency_cm-1": 286, "symmetry": "A2", "relative_intensity": null, "raman_active": true, "kinetic_energy": "P 79%, Zn 21%"}, {"frequency_cm-1": 325, "symmetry": "A1 (∥ c)", "relative_intensity": 14, "raman_active": true, "kinetic_energy": "P 89%"}, {"frequency_cm-1": 331, "symmetry": "A2", "relative_intensity": null, "raman_active": true, "kinetic_energy": "P 87%"}, {"frequency_cm-1": 333, "symmetry": "A2", "relative_intensity": null, "raman_active": true, "kinetic_energy": "P 95%"}, {"frequency_cm-1": 339, "symmetry": "B2 (∥ b)", "relative_intensity": 9, "raman_active": true, "kinetic_energy": "P 87%"}, {"frequency_cm-1": 340, "symmetry": "B1 (∥ a)", "relative_intensity": 14, "raman_active": true, "kinetic_energy": "P 91%"}, {"frequency_cm-1": 342, "symmetry": "B1 (∥ a)", "relative_intensity": 33, "raman_active": true, "kinetic_energy": "P 94%"}, {"frequency_cm-1": 362, "symmetry": "A1 (∥ c)", "relative_intensity": 11, "raman_active": true, "kinetic_energy": "P 85%, Zn 15%"}, {"frequency_cm-1": 365, "symmetry": "B2 (∥ b)", "relative_intensity": 40, "raman_active": true, "kinetic_energy": "P 87%"}, {"frequency_cm-1": 422, "symmetry": "A1 (∥ c)", "relative_intensity": 2, "raman_active": true, "kinetic_energy": "P 99%", "motion": "stretches P–P"}, {"frequency_cm-1": 424, "symmetry": "A2", "relative_intensity": null, "raman_active": true, "kinetic_energy": "P 97%", "motion": "stretches P–P"}, {"frequency_cm-1": 452, "symmetry": "B1 (∥ a)", "relative_intensity": 0, "raman_active": true, "kinetic_energy": "P 99%", "motion": "stretches P–P"}, {"frequency_cm-1": 456, "symmetry": "B2 (∥ b)", "relative_intensity": 0, "raman_active": true, "kinetic_energy": "P 98%", "motion": "stretches P–P"}, {"frequency_cm-1": 462, "symmetry": "A1 (∥ c)", "relative_intensity": 1, "raman_active": true, "kinetic_energy": "P 100%", "motion": "stretches P–P"}, {"frequency_cm-1": 466, "symmetry": "A2", "relative_intensity": null, "raman_active": true, "kinetic_energy": "P 100%", "motion": "stretches P–P"}, {"frequency_cm-1": 472, "symmetry": "B2 (∥ b)", "relative_intensity": 8, "raman_active": true, "kinetic_energy": "P 100%", "motion": "stretches P–P"}, {"frequency_cm-1": 474, "symmetry": "B1 (∥ a)", "relative_intensity": 2, "raman_active": true, "kinetic_energy": "P 100%", "motion": "stretches P–P"}]}, "structure": {"cell": {"a": 9.228, "b": 5.108, "c": 5.005}, "sites": [["Zn", "4a", 0.1481, 0.0969, 0], ["P", "4a", 0.0034, 0.7414, 0.156], ["P", "4a", 0.132, 0.4306, 0.3354]], "relaxed_in": "r²SCAN", "starting_structure": "a calculated one from the Alexandria database"}, "ground_state": {"method": "r²SCAN", "program": "dft", "energy_above_hull_meV_per_atom": 0, "magnetic_order": "none"}, "notes_on_the_results": {"notes": ["The second strongest line, at 247 cm⁻¹, is 93% as strong as the strongest, so a small error could make them change places.", "The Born charges, as means over directions and each element's atoms, are 1.41 for Zn and −0.70 for P. A line's dipole needn't follow from the mean Born charges, since their principal values run from 1.01 to 1.76 for Zn and from −1.15 to −0.07 for P."]}, "run_times": {"this_property": ["r²SCAN DFPT Γ-point phonons, permittivity and Born charges with their ground state (12 atoms, 64 k-points, further k-points of its own for the field's response): 78 s on 16 vCPUs (AMD EPYC)."]}}